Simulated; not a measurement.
{"formula": "K3CaMg2H9", "space_group": "P-3m1", "property": "orbital make-up of the electronic states", "method": {"name": "r²SCAN, with Löwdin's projections of the states", "program": "our DFT code", "known_error": "In our tests on 61 crystals, our DFT code and VASP agreed within 0.05 eV on a centre and 1 point on a share nine times in ten, but another choice of orbitals often changes a share by 10 to 60% of itself, and typically moves a centre by 0.1 eV, or by 0.3 for an early metal's d and 0.7 for a metal's p."}, "notes": ["Our DFT code projects the states on free atoms' orbitals, made orthogonal by Löwdin's method, and our own script averages over energy, so counts and shares are approximate.", "A shell's centre is the mean energy of the middle 80% of its filled states, over all its element's atoms, and its marks are the means around their 10% and 90% points. Its count includes its share of the bonds, so a formally empty shell has one too.", "Energies are from the valence-band top, and states are counted down to −12 eV, or −17 for K 3p. A shell may have gaps between its marks, so its centre is a mean and needn't be a level. Weight in a distant band can pull a mark far out, and the centre too.", "The shares of the highest filled and the lowest empty state are means over any states that are degenerate with them. Those within 0.3 eV can differ, since a flatter band nearby can outweigh that state.", "The empty d shell of Ca is projected on for the shares, and not for the counts.", "The d shell of Ca is wide enough to take in part of the neighbours' states, so its weight in the filled states can be too high.", "The remaining notes are on the crystal's structure and ground state.", "The gap in r²SCAN is typically 20 to 30% too narrow, by our tests."], "caution": "Some of these results are doubtful; see the notes after them.", "structure": {"cell": {"a": 5.842, "c": 7.199}, "sites": [["K", "1a", 0, 0, 0], ["K", "2d", "1/3", "2/3", 0.3213], ["Ca", "1b", 0, 0, 0.5], ["Mg", "2d", "1/3", "2/3", 0.8389], ["H", "3e", 0.5, 0, 0], ["H", "6i", 0.1758, 0.8242, 0.6819]], "relaxed_in": "r²SCAN", "starting_structure": "a calculated one from the Alexandria database"}, "values": {"filled_shells": {"K 3p": {"electrons_per_atom": 6.0, "centre_eV": -12.75, "lower_mark_eV": -12.9, "upper_mark_eV": -12.6}, "H 1s": {"electrons_per_atom": 1.6, "centre_eV": -1.34, "lower_mark_eV": -3.2, "upper_mark_eV": -0.2}}, "shares_within_0.3_eV_of_the_valence_band_top_percent": {"H 1s": 92, "Ca 3d": 4, "the rest": 4}, "shares_within_0.3_eV_of_the_conduction_band_bottom_percent": {"Ca 3d": 59, "H 1s": 1, "the rest": 40}, "shares_of_the_highest_filled_state_percent": {"H 1s": 94, "Ca 3d": 3, "the rest": 3}, "shares_of_the_lowest_empty_state_percent": {"Ca 3d": 56, "the rest": 44}}, "ground_state": {"method": "r²SCAN", "program": "our DFT code", "energy_above_hull_meV_per_atom": 25, "magnetic_order": "none"}, "notes_on_the_results": {"notes": ["The highest energy at which K 3p holds most of the states is −12.55 eV, and the next band begins 7.90 eV above that.", "The rest of the states lies in shells that aren't named, such as most elements' outer s, or in no orbital, as between the atoms. At the conduction-band bottom it is so large that the named shells are a poor description. Most metals' empty p shells aren't projected on, so their neighbours' counts and shares take in part of that weight."]}, "run_times": {"this_property": ["Our DFT code, r²SCAN single point with density of states, 2 runs (15 atoms, 100 k-points, 968-point k-mesh for the density of states): 8 to 11 s each on 16 vCPUs (Intel Xeon).", "Of these, the runs added for the analysis of the shells (methods run: r²SCAN) used 2.1 vCPU-minutes.", "Of these, the runs added for the analysis of the band edges (methods run: r²SCAN) used 2.9 vCPU-minutes.", "A calculation may also rest on runs that weren't added for it."]}}